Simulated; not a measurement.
{"step": "MoH2(EtCp)2* + O* → MoH2(EtCp)* + cyclo[C(CH2CH3)(O)CHCHCHCH]*", "covered_by": "O*, 16 in the cell, or 9.1 a nm²", "abbreviations": {"EtCp": "ethylcyclopentadienyl, C7H9"}, "face": "Mo(110)", "about": "Part of a network of reactions for the thermal atomic layer deposition of Mo on itself. The slab was cut from the crystal at rev-vdW-DF2's lattice (a = 3.149 Å), and is 6.7 Å thick, with its lowest 50% of atoms held. In rev-vdW-DF2's tests of this slab with Cl, CO and an adatom, a finer k-mesh than the energies' moved an energy of adsorption by up to 0.03 eV (1.5%), a wider cell (where the site was the same) by 0.02 eV (0.8%), and more held layers by 0.02 eV (0.9%), where the percentages are of those energies' mean size. ", "method": "Plane-wave PAW DFT in our DFT code. rev-vdW-DF2 made the structures and vibrations, from starts that learned potentials proposed, and r²SCAN+rVV10, optB88-vdW and RPBE are single points on those structures. optB88-vdW is close kin to rev-vdW-DF2, so their agreement shows little. RPBE has no dispersion, so it binds large fragments too weakly, to the slab and to each other. A star marks what is adsorbed. Energies are electronic, with no zero-point energy unless they say so. PET-MAD ran with D3 dispersion. The slab is Mo100, with its lowest 50 atoms held, in a cell of 1.75 nm² by 25 Å, with a dipole correction. Its k-mesh is 2×2 shifted for structures and 3×3 for energies, which are extrapolated from a Gaussian smearing of 0.2 eV. Each energy had a search for lower electronic states. rev-vdW-DF2's also tested for a magnet, and the other methods have spin only where it found one. In a bond or a structure the slab's atoms are marked (s) and the layer's (l), and z is from the slab's highest atom under the layer alone. Atoms count as bonded within 1.22 times the sum of their covalent radii plus 0.1 Å, and hollows of different stacking aren't told apart. Wavenumbers are with the slab held still, so by the reduced mass the stretch of a bond to one of its atoms is too low, by up to about half where that atom is much the lighter. The layer is held still too, so the stretch of a heavy atom's bond to one of its light atoms can be several times too low. The layer's copies are spectators, and whatever the equation names is added to them. Every structure has that same count, which stay whole on the slab but are arranged anew, and its energy is taken against the layer alone, as its own search arranged it, which needn't be the lowest way. What is added can squeeze the spectators into the rest of a small cell, which can cost more than on a wide face at this coverage. Only a metal atom that is added, bare or in a complex, may bond to spectators, and not if one of its ligands is their like. Any other bond to one counts as another species, and so as another step. Whether such a layer would form, or last at a process's temperature, isn't tested here. Each reactant and product is at its lowest found, in a cell of its own with the whole layer. But MoH2(EtCp)2* was sought by landing the free molecule, so a lower form may lie behind a barrier. A path may pass through such a form, and the values still count from the given one.", "the_layer_alone_in_rev-vdW-DF2": {"copies_by_their_bonds": {"O to 3 Mo": 15, "O to 4 Mo": 1}}, "search": "The learned potential PET-MAD began 32 scans, tried tops in 96 further arrangements of the spectators, and refined the lowest. DFT tried 3 of its lowest paths, and a lower one may exist. Moves between sites, of the spectators too, are taken to be faster than the step.", "known_errors": ["Against 15 barriers of small molecules on Ru, Rh, Ir and NiAl, derived from measurements (three are those of functionals that match molecular beams, one of them RPBE), the mean absolute error was 0.41 eV (46% of the mean size) in rev-vdW-DF2, 0.50 (55%) in r²SCAN+rVV10, 0.35 (39%) in optB88-vdW and 0.16 (18%) in RPBE. On average rev-vdW-DF2 put the 7 from the gas 0.56 eV (77%) too low, the 5 splittings on the surface 0.29 eV (31%) too low and the 3 recombinations 0.28 eV (22%) too high. In rev-vdW-DF2, 29 differences between them of over 0.2 eV (0.87 on average) were 58% off, and 86% had the right sign. So rev-vdW-DF2 missed our pass mark (0.2 eV and 25%, with differences under 50% off and 85% right in sign). RPBE met it. Trends between faces are barely tested. No measured case had a halogen, a precursor or a large ligand, or was on Mo or a silicide.", "In all 26 whole reactions that were checked against tabulated enthalpies (of metal halides, carbonyls and RuO₄), all four methods put the way from the gaseous precursor to the film too far uphill, by a mean 1.6 to 1.9 eV a molecule (47% to 57% of the mean size). Their spread doesn't show this error, and how it's shared among the steps is unknown.", "That check is of clean faces. Among spectators only two values were checked, water's binding among O on Ru and CO's barrier to burning among O on Rh (with 0.44 of a layer, against the measured 0.5), and the mean absolute error was 0.18 eV (20% of the mean size) in rev-vdW-DF2, 0.33 (37%) in r²SCAN+rVV10, 0.18 (21%) in optB88-vdW and 0.27 (30%) in RPBE. These are too few for a pass.", "A lower arrangement may exist. A fragment that is no step's reactant has seldom had such a start.", "Of 161 random states and tops on covered faces, a search twice as long from another seed found one lower by over 0.1 eV for 29 (18%), by 1.12 eV at most, and only a higher one for 25. It found one for 1 of the 2 that had none.", "In 14 random cases with no spin in the narrower cells, VASP's r²SCAN+rVV10 gave the saddles' heights over their two ends within 0.008 eV of this program's on average (1.0% of their mean size), and 0.04 eV at worst."], "outcome": "The top is a saddle that was converged on DFT's forces, with a negative curvature along its mode. DFT relaxations from its two sides gave the structures before and after it. Those could stop at 0.05 eV/Å, so either may be a shelf and no true minimum. It's the highest point of a path of several stages, not all of which DFT followed.", "top_above_the_reactants_eV": {"covered": {"rev-vdW-DF2": 1.85, "r²SCAN+rVV10": 1.95, "optB88-vdW": 1.86, "RPBE": 1.99, "range": "0.14 eV, 7% of their mean size (0.10 eV without RPBE)"}, "clean": {"rev-vdW-DF2": 1.97, "r²SCAN+rVV10": 2.04, "optB88-vdW": 1.96, "RPBE": 2.04}}, "rates": {"about": "By transition-state theory, at kT/h over the highest in free energy of the top and the two sides, with no tunnelling, diffusion or count of equivalent paths. Where two fragments meet, a constant is per site, and is to be multiplied by both coverages. The adsorbate's atoms vibrate harmonically on a rigid slab, with imaginary modes and those under 50 cm⁻¹ raised to that, which understates the entropy of what is loosely bound. They leave out the layer's own vibrations and the entropy of its arrangements. The products apart have no energy here, so no rise to them is counted.", "°C": [200, 300, 400], "forward": {"rev-vdW-DF2_zero_point_change_to_the_top_eV": 0.07, "rev-vdW-DF2_prefactor_over_the_top_at_300_°C_per_s": "9.8e+11", "log10_rate_constant_per_s": {"rev-vdW-DF2": [-8.4, -4.9, -2.4], "r²SCAN+rVV10": [-9.5, -5.8, -3.2], "optB88-vdW": [-8.5, -5.0, -2.5], "RPBE": [-10.0, -6.2, -3.5], "range": [1.6, 1.3, 1.1], "range_without_RPBE": [1.1, 0.9, 0.8]}}}, "in_rev-vdW-DF2": {"apart": {"MoH2(EtCp)2*": "Mo to 4 Mo; C to 1 Mo (×2); C to 2 Mo (×2); C to 3 Mo; H to 2 Mo; H to 1 Mo", "O*": "O to 3 Mo"}, "along_the_path": {"before": {"eV_against_the_top_on_the_structures_mesh": -0.12, "parting_Mo1–C14_Å": 2.46, "forming_C9–O36_Å": 1.51, "bonded": "Mo to 4 Mo; C to 1 Mo (×2); C to 2 Mo (×3); H to 2 Mo; H to 1 Mo; O to 3 Mo"}, "top": {"eV_against_the_top_on_the_structures_mesh": 0.0, "parting_Mo1–C14_Å": 2.95, "forming_C9–O36_Å": 1.5, "bonded": "Mo to 4 Mo; C to 1 Mo (×2); C to 2 Mo (×2); C to 3 Mo; H to 2 Mo; H to 1 Mo; O to 3 Mo"}, "after": {"eV_against_the_top_on_the_structures_mesh": -0.02, "parting_Mo1–C14_Å": 3.21, "forming_C9–O36_Å": 1.5, "bonded": "Mo to 4 Mo; C to 1 Mo (×2); C to 2 Mo (×2); C to 3 Mo; H to 2 Mo; H to 1 Mo; O to 3 Mo"}}, "at_the_top": {"bonds_to_the_slab_Å": {"Mo1–Mo(s)": [2.56, 2.67, 2.79, 3.1], "C9–Mo(s)": [2.39], "C10–Mo(s)": [2.37, 2.42], "C12–Mo(s)": [2.39, 2.41], "C14–Mo(s)": [2.2], "C16–Mo(s)": [2.42, 2.56, 2.65], "H34–Mo(s)": [1.92, 2.0], "H35–Mo(s)": [1.89], "O36–Mo(s)": [2.08, 2.13, 2.34]}, "own_bonds_Å": {"C2–C6": 1.53, "C6–C9": 1.53, "C9–C10": 1.59, "C10–C12": 1.52, "C12–C14": 1.48, "C9–C16": 1.53, "C14–C16": 1.47, "C18–C22": 1.53, "Mo1–C25": 2.36, "C22–C25": 1.5, "Mo1–C26": 2.33, "C25–C26": 1.43, "Mo1–C28": 2.31, "C26–C28": 1.43, "Mo1–C30": 2.36, "C28–C30": 1.44, "Mo1–C32": 2.37, "C25–C32": 1.43, "C30–C32": 1.42, "Mo1–H34": 1.85, "Mo1–H35": 1.82, "C9–O36": 1.5}, "bader_charge_e": -1.69, "bader_charges_e": {"Mo1": 0.76, "C2": 0.03, "C6": 0.06, "C9": 0.35, "C10": -0.36, "C12": -0.3, "C14": -0.22, "C16": -0.32, "C18": 0.03, "C22": 0.07, "C25": -0.11, "C26": -0.14, "C28": -0.18, "C30": -0.12, "C32": -0.14, "O36": -1.03}, "work_function_eV": {"the_layer_alone": 5.62, "with_it": 4.55}, "wavenumbers_cm-1": "52i 42 49 60 66 74 88 100 128 138 166 174 215 225 246 248 269 277 309 335 355 360 372 414 449 466 484 504 529 570 575 585 603 621 667 698 734 752 756 774 788 797 805 823 858 871 875 888 896 916 932 963 966 979 1006 1018 1024 1026 1038 1045 1046 1054 1067 1098 1152 1180 1190 1195 1198 1214 1232 1243 1254 1257 1293 1301 1337 1343 1352 1366 1369 1382 1415 1421 1435 1440 1443 1448 1452 1459 2912 2930 2935 2947 2952 2958 2972 2992 3012 3014 3023 3024 3026 3027 3046 3118 3131 3140", "to_the_nearest_spectators_Å": ["H34–O(l) 2.35", "H17–O(l) 2.38", "H11–O(l) 2.46"], "structure_Å": "Mo1 0.00 0.00 1.80; C2 5.81 -0.03 4.03; H3 6.62 0.37 3.40; H4 4.97 0.69 3.98; H5 6.16 -0.05 5.07; C6 5.40 -1.43 3.58; H7 4.59 -1.83 4.22; H8 6.25 -2.12 3.65; C9 4.89 -1.49 2.14; C10 4.40 -2.94 1.72; H11 4.90 -3.72 2.31; C12 2.89 -2.91 1.91; H13 2.41 -3.69 2.51; C14 2.50 -1.51 2.19; H15 1.91 -1.29 3.08; C16 3.64 -0.68 1.79; H17 3.64 0.36 2.16; C18 1.95 2.43 4.26; H19 2.82 2.67 4.90; H20 2.32 2.28 3.23; H21 1.30 3.31 4.25; C22 1.23 1.19 4.79; H23 1.93 0.33 4.84; H24 0.92 1.37 5.84; C25 0.00 0.78 4.03; C26 -0.84 1.63 3.24; H27 -0.68 2.68 3.03; C28 -1.93 0.85 2.75; H29 -2.82 1.24 2.24; C30 -1.79 -0.49 3.26; H31 -2.47 -1.32 3.08; C32 -0.60 -0.52 4.03; H33 -0.20 -1.40 4.54; H34 0.36 -1.76 1.36; H35 1.47 1.05 1.58; O36 5.98 -0.95 1.25; Mo(s) -1.66 0.77 -0.14; Mo(s) -0.86 -1.83 -0.12; Mo(s) 1.14 0.98 -0.27; Mo(s) 1.91 -1.73 0.08; Mo(s) 4.60 -1.61 -0.23; Mo(s) 5.48 -4.18 -0.05; Mo(s) 2.76 -4.21 -0.11; Mo(s) 3.78 0.99 -0.16; Mo(s) 6.52 0.89 -0.11; Mo(s) 7.35 -1.76 -0.09; O(l) -1.23 -3.46 1.05; O(l) 5.21 1.80 1.09; O(l) 5.19 -5.85 1.11"}}, "notes": ["Some of the clean face's values are from a cell of another width."], "doubts": ["Some of these results are doubtful; see the notes after them."], "notes_on_the_results": {"doubts": ["MoH2(EtCp)2* has a ring that lies on the surface, and holds its Mo by only one carbon, so it's well on the way to splitting.", "MoH2(EtCp)2* on the clean face has a ring that lies on the slab, and holds its Mo by only one carbon, so it's well on the way to splitting.", "On PET-MAD 36 of 112 starts of MoH2(EtCp)2* on the clean face broke up, so it may split as it lands. Its state is only the lowest that stayed whole.", "The new bond has already formed in the minimum before this top. DFT didn't follow the way there, so the barrier may be too low.", "On the clean face, the new bond has already formed in the minimum before the top. DFT didn't follow the way there, so the barrier may be too low."]}, "run_times": ["a search for a fragment's layers with the learned potential PET-MAD (137 atoms): 3,365 s on 16 vCPUs (AMD EPYC).", "anneals by molecular dynamics, and relaxations with a learned potential, and not DFT (116 atoms): 121 s on one shared H100.", "relaxations with a learned potential, and not DFT (116 atoms): 2 s on one shared H100.", "rev-vdW-DF2 relaxation of a slab in our DFT code, 4 runs (116 atoms): 97 to 156 s each on 16 vCPUs (AMD EPYC).", "rev-vdW-DF2 single point on a slab in our DFT code, with a search for lower electronic states, 3 runs (116 atoms): 46 to 705 s each on 16 vCPUs (AMD EPYC).", "a search for a fragment's poses with the learned potential PET-MAD (135 atoms): 2,221 s on 16 vCPUs (Intel Xeon).", "a search for a step's saddles with the learned potential PET-MAD, 2 runs (136 to 152 atoms): 4,063 to 4,175 s each on 16 vCPUs (AMD EPYC, Intel Xeon).", "a search for a fragment's poses among spectators with the learned potential PET-MAD (151 atoms): 2,558 s on 16 vCPUs (Intel Xeon).", "rev-vdW-DF2 search for a saddle and its ends in our DFT code, with the learned potential PET-MAD choosing the steps (152 atoms): 3,307 s on 16 vCPUs (Intel Xeon).", "r²SCAN+rVV10 single point on a slab in our DFT code, with a search for lower electronic states, 2 runs (116 to 152 atoms): 348 to 399 s each on 16 vCPUs (AMD EPYC).", "optB88-vdW single point on a slab in our DFT code, with a search for lower electronic states, 2 runs (116 to 152 atoms): 96 to 396 s each on 16 vCPUs (AMD EPYC, Intel Xeon).", "RPBE single point on a slab in our DFT code, with a search for lower electronic states, 2 runs (116 to 152 atoms): 96 to 124 s each on 16 vCPUs (AMD EPYC).", "a run of our DFT code that needed more memory (152 atoms): 929 s on 16 vCPUs (Intel Xeon).", "rev-vdW-DF2 single point on a slab in our DFT code, with a search for lower electronic states (152 atoms): 321 s on 32 vCPUs (AMD EPYC).", "rev-vdW-DF2 force constants of an adsorbate by finite differences in our DFT code, 6 runs (152 atoms): 1,299 to 5,400 s each on 16 vCPUs (AMD EPYC, Intel Xeon)."]}